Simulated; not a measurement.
{"formula": "La(SeO3)Cl", "space_group": "Pnma", "property": "spin–orbit splittings at the band edges", "method": {"name": "r²SCAN with spin–orbit coupling", "program": "dft", "known_error": "In our tests on 11 semiconductors with no atom heavier than tellurium, r²SCAN's split-off energies were typically 5% under the measured ones (in Carrier and Wei, arXiv:cond-mat/0403409), while its gaps are usually too narrow, and its spin splittings have had only one test against measurement (Sakano et al., arXiv:1205.3005)."}, "notes": ["The bands, and so the gap, were made self-consistent with spin–orbit coupling, with no atom moved.", "The crystal has an inversion, which with time reversal keeps every level twofold, so no band's spins are split.", "Coordinates of k are in the reciprocal axes of the conventional cell.", "The remaining notes are on the crystal's structure and ground state.", "The gap in r²SCAN is typically 20 to 30% too narrow, by our tests."], "values": {"r²SCAN_gap_without_the_coupling_eV": 5.04, "r²SCAN_gap_with_the_coupling_eV": 5.02, "valence_top_at": "near k = (0.42, 0, 0)", "conduction_bottom_at": "near k = (0.46, 0.46, 0.46)", "valence_spin_splitting_meV": 0, "valence_spin_splitting_coefficient_α_eV_Å": 0, "conduction_spin_splitting_meV": 0, "conduction_spin_splitting_coefficient_α_eV_Å": 0}, "structure": {"cell": {"a": 7.51, "b": 7.319, "c": 9.249}, "sites": [["La", "4c", 0.1184, 0.25, 0.0369], ["Se", "4c", 0.2151, 0.25, 0.629], ["Cl", "4c", 0.4587, 0.25, 0.1793], ["O", "4c", 0.2528, 0.25, 0.8076], ["O", "8d", 0.1462, 0.578, 0.0692]], "relaxed_in": "r²SCAN", "starting_structure": "a guess, made by putting other elements into another crystal's structure, and relaxing or resizing it with learned potentials"}, "ground_state": {"method": "r²SCAN", "program": "dft", "energy_above_hull_meV_per_atom": 0, "magnetic_order": "none"}, "notes_on_the_results": {"notes": ["Without the coupling, neither edge is a threefold level that lies clear of the other bands, so no split-off energy is given."]}, "run_times": {"this_property": ["r²SCAN+SOC single point with band energies (24 atoms, 24 k-points, with a search for the band edges over many further k-points): 30 s on 16 vCPUs (Intel Xeon)."]}}